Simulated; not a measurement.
{"formula": "Sr2AlGeP", "space_group": "P2_1/m", "property": "point defect", "of": {"defect": "La on Sr's site", "site": ["Sr", "2e", 0.2295, 0.25, 0.9625]}, "method": {"name": "r²SCAN+rVV10 supercell at one k-point, searched from several starting structures in PBEsol, corrected for its size, and set against HSE06's band edges", "program": "VASP 6.6.1, with our DFT code for the band edges and the permittivity, and pydefect 0.10.1 for the correction"}, "notes": ["Charges from +1 to −1 were calculated, in a supercell of 50 atoms whose images lie 10.9 Å apart. There, at one mean-value k-point, away from Γ, VASP relaxed eleven defect structures with PBEsol, and then, with r²SCAN+rVV10, the best at each charge that the defect held. A relaxation stops, often at its first step in the second functional, once it is predicted to gain under 4 meV more in the first or 8 meV in the second, and that gain is counted. One that runs out of steps may have up to 50 meV left. The size correction (after Kumagai and Oba) uses a static permittivity of 17 to 22 by axis. Of two sites it is on the one that is lowest at a charge of +1, by 0.16 eV in PBEsol. Its other charges were started only there, and on another site its levels may differ.", "Only the nearest neighbours are listed, so longer bonds may be left out."], "caution": "Some of these results are doubtful; see the notes after them.", "structure": {"cell": {"a": 7.521, "b": 4.246, "c": 9.296, "beta": 107.16}, "sites": [["Sr", "2e", 0.176, 0.25, 0.4004], ["Sr", "2e", 0.2295, 0.25, 0.9625], ["Al", "2e", 0.5078, 0.25, 0.7311], ["Ge", "2e", 0.6812, 0.25, 0.3031], ["P", "2e", 0.8235, 0.25, 0.8238]], "relaxed_in": "r²SCAN+rVV10", "starting_structure": "a calculated one from the Alexandria database"}, "values": {"host_band_gap_eV": 0.68, "stable_charges": [1, 0], "transition_levels": [{"charges": "+1/0", "above_valence_band_eV": 0.67, "below_conduction_band_eV": 0.02, "kind": "shallow donor"}], "formation_energy_with_fermi_level_at_valence_band_top_eV": {"+1": -0.14, "0": 0.53}, "formation_energy_with_fermi_level_in_mid_gap_eV": 0.2, "growth_for_these_energies": {"favours_the_defect": "most", "chemical_potentials_from_elements_at_0_K_eV": {"La": -1.63, "Sr": -0.86}, "in_equilibrium_with": ["the phases into which the crystal would decompose, in its place", "solid Sr₃AlP₃ (structure by analogy)", "solid SrGe from the Materials Project", "solid SrAlGe (structure by analogy)", "solid LaP from the Materials Project"]}}, "ground_state": {"method": "r²SCAN+rVV10", "program": "our DFT code", "energy_above_hull_meV_per_atom": 47, "magnetic_order": "none"}, "notes_on_the_results": {"notes": ["Aligned by the mean electrostatic potential, HSE06's valence-band top lies 0.20 eV below r²SCAN+rVV10's, and its conduction-band bottom 0.09 eV above r²SCAN+rVV10's, whose gap is 0.40 eV with the supercell's settings. Unless it is said below, a deep level stays put while those edges move, so its depth changes by that edge's shift.", "The level (+1/0) is shallow: no deeper state of its electron was found by a search that began in PBEsol, and a hydrogen-like model with a calculated band mass of 0.44 free-electron masses binds it by roughly 0.016 eV.", "At a charge of +1, it has 3 P at 2.82 to 2.91 Å, 2 Ge at 3.40 Å and 1 Al at 3.43 Å, where Sr had 3 P at 2.94 to 3.01 Å, 1 Al at 3.42 Å and 2 Ge at 3.47 Å.", "These energies put the crystal 47 meV per atom above its competing phases of other formulas, so it is taken as level with them, which narrows the chemical potentials' range or fixes them.", "Where La has a partly filled d or f shell, its levels are less sure, since r²SCAN misplaces such a shell. At a charge of −1 the extra electrons spread widely from each of the search's usual starting structures that settled in PBEsol, whose conduction band lies too low. So four distorted starting structures were relaxed again at a k-point where that band lies 0.36 eV higher. None gave a settled structure with those electrons localised in the gap. A DX centre isn't ruled out.", "With the Fermi level less than 0.14 eV above the valence-band top its energy is below zero, so it would form until it had pushed the Fermi level back.", "The remaining notes are on the crystal's structure and ground state.", "In r²SCAN+rVV10, a gap as narrow as this crystal's is often half the real one, or less."], "on_the_method": {"known_error": "Twenty donors' levels were 0.15 eV from measured ones on average, but the seven deeper than 0.1 eV were 0.4 off and the worst 1.4; formation energies were 0.5 eV off for Schottky and Frenkel pairs, nearly all in halides, and a like calculation of neutral oxygen vacancies was 0.8 eV off."}}, "run_times": {"this_property": ["Our DFT code, r²SCAN single point, 2 runs (10 atoms): 9 s (36 k-points) and 24 s (144 k-points) on 4 vCPUs (AMD EPYC).", "Our DFT code, r²SCAN single point with band energies (10 atoms, 84 k-points, bands at 142 k-points): 16 s on 16 vCPUs (AMD EPYC).", "Our DFT code, r²SCAN single point with band energies, 3 runs (10 atoms, 84 k-points): from 18 s to 19 s (both of those: bands at 30 k-points) on 4 vCPUs (AMD EPYC), summing to 55 s.", "Our DFT code, HSE06 single point with band energies (10 atoms, 48 k-points, bands at 4 k-points): 1.9 min on 16 vCPUs (Intel Xeon).", "Our DFT code, r²SCAN single point with band energies (10 atoms, 72 k-points, bands at 4 k-points): 12 s on 4 vCPUs (Intel Xeon).", "Our DFT code, r²SCAN DFPT Γ-point phonons, permittivity and Born charges with their ground state (10 atoms, 84 k-points, 360-point k-mesh for the density and further k-points of its own for the field's response): 4.4 min on 16 vCPUs (Intel Xeon).", "pydefect, finite-size charge corrections, 10 runs: 2 to 4 s each on 4 vCPUs, summing to 26 s.", "Its runs, timed or not, include those on the perfect crystal, and any on an element, but not those behind its hull of competing phases."]}}